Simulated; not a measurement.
{"film": "amorphous In–Ga–Zn oxide (In:Ga:Zn = 1:4:1)", "defect": "one added H", "method": "Plane-wave PAW DFT in VASP 6.6.1, with the potentials In_d, Ga_d_GW, Zn, O and H, at 450 eV, in a periodic amorphous cell of about 72 metal atoms, made self-consistent at the one k-point (¼, ¼, ¼). Each run begins with a rough one in PBEsol, which in a charged cell gives a BRMIX warning, as it starts from neutral atoms. Every run is a single point at a structure that r²SCAN relaxed in our DFT code, in a cell that a learned potential had quenched. A defect's structure is a minimum from a search about one site. It needn't be the lowest there, nor its charge the stable one. The cell has one defect for about 100 O, and a uniform background cancels any charge. Its O are matched to the perfect film's by the least movement, which also names any vacant site, and a distance from the defect is from the nearest of that site and its H. r²SCAN and LAK are meta-GGAs, and HSE06 is a screened hybrid. A quadrupole coupling, as NMR sees it, is C_Q = eQV_zz/h, where V_zz is the largest principal value in size of the electric field gradient at the nucleus, with the atoms at rest and no spin. η is that tensor's asymmetry, from 0 to 1, and near 1 the sign of C_Q means little. Q is 2.85783 for ²H, −25.58 for ¹⁷O, 772 for ¹¹⁵In, 107 for ⁷¹Ga and 122 for ⁶⁷Zn, in mb (Pyykkö, Mol. Phys. 116, 1328, 2018), the last good to 8%. The cores are frozen, so their polarisation is left out. The atoms described are any H, any hydroxyl's O, the nearest metal to any H on metal and, where electrons are trapped, the nearby metal or pair of metals whose spheres gain most s electrons in r²SCAN. Beside an H, those must also match the metals that hold the electrons in our DFT code. If that leaves no O or no metal, the most changed one is added, which is that within 4 Å whose 1s level the defect moves most, up or down. In, Ga and Zn count as bonded to O within 2.65, 2.35 and 2.5 Å, and to H within 2.45, 2.2 and 2.25, and H to O within 1.3.", "film's_making": "The film is modelled by 8 cubic, periodic and stoichiometric cells of 174 atoms, with no surface and no hydrogen of their own. A learned potential cooled each from a melt, at 10 K/ps from 1,900 to 700 K, at no pressure. r²SCAN relaxed the cells to zero pressure, though a cube keeps a shear stress of about 1 GPa, and aged them: it put a vacancy (neutral, and +2) or a proton at each O, or a hydride beside each metal atom, relaxed, undid that and relaxed again, and kept any form that was over 0.04 eV lower with no O–O or metal–metal bond. A wider search can still find lower ones. A sputtered or ALD film isn't made so, and its structure may differ.", "known_errors": "Against PySCF's r²SCAN with all electrons in 11 small molecules, the gradients at In, Ga and Zn were on average 10 to 12% too small with the usual potentials, and 2 to 4% with semicore ones, which free the next s and p shells. With either they were about 4% too small at O, and 3% too large at H. In four cells of amorphous InGaZnO₄, semicore potentials raised In's by 10%, Ga's by 9% and Zn's by 4%. No value here is corrected for that. In five defects' cells with the usual potentials, a cutoff of 600 eV or four k-points moved an element's in r²SCAN by under 1% on average. No larger cell was tried, and no second code has repeated a film.", "lab_check": "Against seven measured couplings of Zn, Ga and O in crystalline oxides and hydroxides, r²SCAN's median miss was 20%, which misses our bar of 15%, LAK's 20% and HSE06's 18%. r²SCAN's were 20 to 26% too small at three Ga, 43% at the one Zn, and up to 17% too large at three O. With semicore potentials, which we tried afterwards, its median miss was 18%. We found none at In or H, or in a film.", "series": "Quadrupole couplings: added H atoms in amorphous In–Ga–Zn oxide (In:Ga:Zn = 1:4:1)", "cell": {"name": "cell 1, site 95", "atoms_with_no_defect": "In12 Ga48 Zn12 O102", "side_Å": 12.91, "film's_density_g/cm³": 5.53}, "charge": "−1", "hydrogen_is": "H on metal", "atoms_within_4_Å_of_the_defect_or_described_below,_by_their_numbers_in_this_cell,_xyz_in_Å": "H 174: 0.00 0.00 0.00; Ga 18: -0.30 -1.52 -0.41; Ga 27: -0.87 1.22 0.73; O 150: -0.21 2.12 -0.78; O 88: 1.25 -1.67 0.97; O 120: -0.61 0.31 2.44; O 95: -1.60 -1.03 -1.79; O 107: 1.92 1.31 1.29; O 167: -2.60 0.52 0.35; O 153: 0.76 -1.82 -1.88; O 123: -1.23 -2.32 1.08; Ga 12: 0.00 -1.48 2.44; Ga 29: 0.43 1.88 -2.47; Ga 44: -2.87 0.25 -1.50; In 8: 3.21 -0.31 0.64; O 102: -1.25 2.92 1.50; Ga 56: 1.41 1.07 3.07; O 151: 0.29 0.45 -3.59; Ga 50: -0.64 -1.40 -3.40; O 135: 3.48 0.30 -1.34; O 169: 1.54 -0.75 3.47; Ga 34: 2.36 3.01 0.70; O 112: -2.71 1.96 -2.12", "about_this_form": ["This form came from a search for H on metal, which usually isn't the lowest at this charge: in r²SCAN a hydroxyl beside a metal–metal bond is often lower."], "nuclei": [{"nucleus": "²H of atom 174", "is": "an H on metal", "neighbours_(and_how_many_O_each_metal_has)": "Ga at 1.60 Å (4 O), Ga at 1.66 Å (4 O); nearest O at 2.27 and 2.30 Å", "C_Q_MHz": {"r²SCAN": 0.103, "LAK": 0.107, "HSE06": 0.105}, "η": {"r²SCAN": 0.18, "LAK": 0.17, "HSE06": 0.19}}, {"nucleus": "¹⁷O of atom 150", "is": "the most changed O within 4 Å", "neighbours_(and_how_many_O_each_metal_has)": "Ga at 1.82 Å (4 O), Ga at 1.88 Å (4 O), Zn at 1.99 Å (4 O); H at 2.27 Å", "from_the_defect_Å": 2.27, "in_the_perfect_film": "Ga at 1.84 Å (4 O), Ga at 1.88 Å (4 O), Ga at 2.04 Å (5 O)", "moved_from_there_Å": 1.47, "in_the_perfect_film_in_r²SCAN": {"C_Q_MHz": 6.45, "η": 0.71}, "C_Q_MHz": {"r²SCAN": -5.2, "LAK": -4.97, "HSE06": -5.35}, "η": {"r²SCAN": 0.99, "LAK": 0.97, "HSE06": 0.98}}, {"nucleus": "⁷¹Ga of atom 18", "is": "the nearest metal to an H on metal", "neighbours": "O at 1.84, 1.93, 1.96 and 2.08 Å; H at 1.60 Å; nearest metal Ga at 2.86 Å", "from_the_defect_Å": 1.6, "in_the_perfect_film": "O at 1.84, 1.94, 1.96, 1.98 and 2.04 Å; nearest metal Ga at 2.88 Å", "moved_from_there_Å": 0.23, "in_the_perfect_film_in_r²SCAN": {"C_Q_MHz": 24.0, "η": 0.48}, "C_Q_MHz": {"r²SCAN": -15.7, "LAK": -15.9, "HSE06": -16.5}, "η": {"r²SCAN": 0.19, "LAK": 0.19, "HSE06": 0.17}}], "other_atoms_within_4_Å": {"columns": "the atom (and its neighbours), its distance from the defect in Å, C_Q in MHz in the perfect film in r²SCAN, the same here in r²SCAN, LAK and HSE06, and η here in r²SCAN", "rows": ["Ga 27 (4 O and 1 H, was 4 O) 1.66 8.3 15.9 16.3 16.4 0.17", "O 88 (InGa3) 2.30 2.24 1.59 1.54 1.68 0.57", "O 120 (Ga4) 2.53 4.34 3.78 3.59 3.87 0.42", "O 95 (Ga3) 2.61 4.82 4.95 4.70 5.12 0.33", "O 107 (InGa2) 2.66 5.81 5.24 5.02 5.37 0.27", "O 167 (Ga3) 2.68 5.24 4.89 4.54 5.08 0.10", "O 153 (Ga3) 2.73 4.33 4.51 4.20 4.71 0.76", "O 123 (InGa3, was InGa2) 2.84 4.22 2.27 2.12 2.39 0.75", "Ga 12 (5 O) 2.85 14.4 9.2 9.2 9.5 0.76", "Ga 29 (4 O) 3.14 13.7 -14.3 -14.4 -15.0 0.97", "Ga 44 (4 O) 3.24 22.6 19.4 19.4 20.1 0.27", "In 8 (5 O) 3.28 -245 -223 -220 -237 0.34", "O 102 (Ga2Zn) 3.52 6.57 -4.79 -4.55 -4.97 0.95", "Ga 56 (5 O) 3.55 -9.7 -8.5 -8.7 -8.8 0.91", "O 151 (Ga3) 3.63 -4.54 5.20 4.92 5.36 0.77", "Ga 50 (6 O) 3.73 -9.3 -12.6 -12.7 -12.9 0.92", "O 135 (InGaZn) 3.74 4.72 4.92 -4.61 5.17 0.99", "O 169 (Ga3) 3.87 4.75 4.46 4.09 4.69 0.53", "Ga 34 (4 O) 3.89 -17.6 -17.4 -17.4 -18.1 0.69", "O 112 (InGaZn, was InGaZn2) 3.96 -3.11 6.46 6.13 6.63 0.41"]}, "run_times": ["r²SCAN ground state, with core levels and field gradients, in VASP, 2 runs (174 to 175 atoms): 453 to 782 s each on 16 vCPUs (AMD EPYC, Intel Xeon).", "LAK ground state, with core levels and field gradients, in VASP (175 atoms): 1,072 s on 16 vCPUs (AMD EPYC).", "HSE06 ground state, with core levels and field gradients, in VASP (175 atoms): 3,481 s on 16 vCPUs (Intel Xeon)."]}